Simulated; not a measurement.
{"series": "exchange with a surface group, as the site's atoms change (reaction: SnH₄(g) + H* → SnH₃* + H₂(g); crystal: Si; face: (001)-2×1; cover of the other sites: H)", "what_changes": "the site's atoms", "about": "These values are gathered from the members' own records, and the series may have further members that aren't given here. A pair of members is compared in the methods that have both. The methods disagree on it if two put it in opposite orders, each by more than any stated margin, and it's otherwise too close to tell if one is within that margin. Signs are counted likewise. A percentage is null where the mean size is within the margin. Agreement between methods doesn't show that they're right.", "quantities": [{"quantity": "the barrier from the lowest earlier minimum on the surface to the saddle, in eV", "methods_and_checks": ["Plane-wave PAW DFT on slabs in the DFT code, with no zero-point terms. A learned potential proposed the structures, r²SCAN+rVV10 converged them, and any other method is a single point on those. This sort of step hasn't been checked against measurements. Where 17 of our saddles' energies from the gas were set against experiments, mostly for small molecules on silicon and metals, r²SCAN+rVV10 was off by 0.38 eV on average (70% of their mean size), and too low in 16. On the same structures the error was 0.30 eV (55%) in rev-vdW-DF2, 0.28 eV (51%) in RPBE. RPBE has no dispersion term, so can put a state that dispersion binds, as it does a large adsorbed molecule, far too high. The methods' agreement is therefore also counted without it. A value “on a cluster” is a hybrid's on the slab, corrected to the named method on a cluster that is cut from it, and so isn't independent of that hybrid's."], "members": [{"member": "at a surface Ge atom next to Ge", "r²SCAN+rVV10": 1.78, "CCSD(T) on a cluster": 2.17, "HSE06-D3(BJ)": 1.8, "rev-vdW-DF2": 1.58, "RPBE": 1.66, "ωB97M-V": 2.19}, {"member": "at a surface Ge atom next to Si", "r²SCAN+rVV10": 1.8, "CCSD(T) on a cluster": 2.19, "HSE06-D3(BJ)": 1.82, "rev-vdW-DF2": 1.61, "RPBE": 1.69, "ωB97M-V": 2.2}, {"member": "at a surface Si atom", "r²SCAN+rVV10": 2.04, "CCSD(T) on a cluster": 2.18, "HSE06-D3(BJ)": 2.12, "rev-vdW-DF2": 1.88, "RPBE": 1.88, "ωB97M-V": 2.3}], "agreement": {"margin": 0.03, "all methods but CCSD(T) on a cluster and RPBE": {"on_each_member's_sign": {"agree": 3, "disagree": 0}, "on_each_pair's_order": {"agree": 2, "disagree": 0, "too_close_to_tell": 1}}, "all methods": {"on_each_member's_sign": {"agree": 3, "disagree": 0}, "on_each_pair's_order": {"agree": 0, "disagree": 0, "too_close_to_tell": 3}}, "HSE06-D3(BJ) against r²SCAN+rVV10": {"on_each_member's_sign": {"agree": 3, "disagree": 0}, "on_each_pair's_order": {"agree": 2, "disagree": 0, "too_close_to_tell": 1}, "mean_difference": 0.04, "mean_absolute_difference_as_percent_of_the_mean_size": 2.1, "mean_absolute_difference_in_changes_between_members_as_percent_of_their_mean_size": 23.1}, "rev-vdW-DF2 against r²SCAN+rVV10": {"on_each_member's_sign": {"agree": 3, "disagree": 0}, "on_each_pair's_order": {"agree": 2, "disagree": 0, "too_close_to_tell": 1}, "mean_difference": -0.183, "mean_absolute_difference_as_percent_of_the_mean_size": 9.8, "mean_absolute_difference_in_changes_between_members_as_percent_of_their_mean_size": 15.4}, "ωB97M-V against r²SCAN+rVV10": {"on_each_member's_sign": {"agree": 3, "disagree": 0}, "on_each_pair's_order": {"agree": 2, "disagree": 0, "too_close_to_tell": 1}, "mean_difference": 0.357, "mean_absolute_difference_as_percent_of_the_mean_size": 19.0, "mean_absolute_difference_in_changes_between_members_as_percent_of_their_mean_size": 57.7}, "CCSD(T) on a cluster against r²SCAN+rVV10": {"on_each_member's_sign": {"agree": 3, "disagree": 0}, "on_each_pair's_order": {"agree": 0, "disagree": 0, "too_close_to_tell": 3}, "mean_difference": 0.307, "mean_absolute_difference_as_percent_of_the_mean_size": 16.4, "mean_absolute_difference_in_changes_between_members_as_percent_of_their_mean_size": 96.2}, "RPBE against r²SCAN+rVV10": {"on_each_member's_sign": {"agree": 3, "disagree": 0}, "on_each_pair's_order": {"agree": 2, "disagree": 0, "too_close_to_tell": 1}, "mean_difference": -0.13, "mean_absolute_difference_as_percent_of_the_mean_size": 6.9, "mean_absolute_difference_in_changes_between_members_as_percent_of_their_mean_size": 19.2}}}, {"quantity": "the largest rise on the whole way from the reactants to the products, any desorption included, in eV", "methods_and_checks": ["Plane-wave PAW DFT on slabs in the DFT code, with no zero-point terms. A learned potential proposed the structures, r²SCAN+rVV10 converged them, and any other method is a single point on those. This sort of step hasn't been checked against measurements. Where 17 of our saddles' energies from the gas were set against experiments, mostly for small molecules on silicon and metals, r²SCAN+rVV10 was off by 0.38 eV on average (70% of their mean size), and too low in 16. On the same structures the error was 0.30 eV (55%) in rev-vdW-DF2, 0.28 eV (51%) in RPBE. RPBE has no dispersion term, so can put a state that dispersion binds, as it does a large adsorbed molecule, far too high. The methods' agreement is therefore also counted without it. A value “on a cluster” is a hybrid's on the slab, corrected to the named method on a cluster that is cut from it, and so isn't independent of that hybrid's."], "members": [{"member": "at a surface Ge atom next to Ge", "r²SCAN+rVV10": 1.78, "CCSD(T) on a cluster": 2.17, "HSE06-D3(BJ)": 1.8, "rev-vdW-DF2": 1.58, "RPBE": 1.87, "ωB97M-V": 2.19}, {"member": "at a surface Ge atom next to Si", "r²SCAN+rVV10": 1.8, "CCSD(T) on a cluster": 2.19, "HSE06-D3(BJ)": 1.82, "rev-vdW-DF2": 1.61, "RPBE": 1.89, "ωB97M-V": 2.2}, {"member": "at a surface Si atom", "r²SCAN+rVV10": 2.04, "CCSD(T) on a cluster": 2.18, "HSE06-D3(BJ)": 2.12, "rev-vdW-DF2": 1.88, "RPBE": 2.1, "ωB97M-V": 2.3}], "agreement": {"margin": 0.03, "all methods but CCSD(T) on a cluster and RPBE": {"on_each_member's_sign": {"agree": 3, "disagree": 0}, "on_each_pair's_order": {"agree": 2, "disagree": 0, "too_close_to_tell": 1}}, "all methods": {"on_each_member's_sign": {"agree": 3, "disagree": 0}, "on_each_pair's_order": {"agree": 0, "disagree": 0, "too_close_to_tell": 3}}, "HSE06-D3(BJ) against r²SCAN+rVV10": {"on_each_member's_sign": {"agree": 3, "disagree": 0}, "on_each_pair's_order": {"agree": 2, "disagree": 0, "too_close_to_tell": 1}, "mean_difference": 0.04, "mean_absolute_difference_as_percent_of_the_mean_size": 2.1, "mean_absolute_difference_in_changes_between_members_as_percent_of_their_mean_size": 23.1}, "rev-vdW-DF2 against r²SCAN+rVV10": {"on_each_member's_sign": {"agree": 3, "disagree": 0}, "on_each_pair's_order": {"agree": 2, "disagree": 0, "too_close_to_tell": 1}, "mean_difference": -0.183, "mean_absolute_difference_as_percent_of_the_mean_size": 9.8, "mean_absolute_difference_in_changes_between_members_as_percent_of_their_mean_size": 15.4}, "ωB97M-V against r²SCAN+rVV10": {"on_each_member's_sign": {"agree": 3, "disagree": 0}, "on_each_pair's_order": {"agree": 2, "disagree": 0, "too_close_to_tell": 1}, "mean_difference": 0.357, "mean_absolute_difference_as_percent_of_the_mean_size": 19.0, "mean_absolute_difference_in_changes_between_members_as_percent_of_their_mean_size": 57.7}, "CCSD(T) on a cluster against r²SCAN+rVV10": {"on_each_member's_sign": {"agree": 3, "disagree": 0}, "on_each_pair's_order": {"agree": 0, "disagree": 0, "too_close_to_tell": 3}, "mean_difference": 0.307, "mean_absolute_difference_as_percent_of_the_mean_size": 16.4, "mean_absolute_difference_in_changes_between_members_as_percent_of_their_mean_size": 96.2}, "RPBE against r²SCAN+rVV10": {"on_each_member's_sign": {"agree": 3, "disagree": 0}, "on_each_pair's_order": {"agree": 2, "disagree": 0, "too_close_to_tell": 1}, "mean_difference": 0.08, "mean_absolute_difference_as_percent_of_the_mean_size": 4.3, "mean_absolute_difference_in_changes_between_members_as_percent_of_their_mean_size": 11.5}}}, {"quantity": "the saddle's energy from the gas, in eV", "methods_and_checks": ["Plane-wave PAW DFT on slabs in the DFT code, with no zero-point terms. A learned potential proposed the structures, r²SCAN+rVV10 converged them, and any other method is a single point on those. This sort of step hasn't been checked against measurements. Where 17 of our saddles' energies from the gas were set against experiments, mostly for small molecules on silicon and metals, r²SCAN+rVV10 was off by 0.38 eV on average (70% of their mean size), and too low in 16. On the same structures the error was 0.30 eV (55%) in rev-vdW-DF2, 0.28 eV (51%) in RPBE. RPBE has no dispersion term, so can put a state that dispersion binds, as it does a large adsorbed molecule, far too high. The methods' agreement is therefore also counted without it. A value “on a cluster” is a hybrid's on the slab, corrected to the named method on a cluster that is cut from it, and so isn't independent of that hybrid's."], "members": [{"member": "at a surface Ge atom next to Ge", "r²SCAN+rVV10": 1.56, "CCSD(T) on a cluster": 1.87, "HSE06-D3(BJ)": 1.44, "rev-vdW-DF2": 1.37, "RPBE": 1.87, "ωB97M-V": 1.88}, {"member": "at a surface Ge atom next to Si", "r²SCAN+rVV10": 1.58, "CCSD(T) on a cluster": 1.88, "HSE06-D3(BJ)": 1.46, "rev-vdW-DF2": 1.39, "RPBE": 1.89, "ωB97M-V": 1.89}, {"member": "at a surface Si atom", "r²SCAN+rVV10": 1.81, "CCSD(T) on a cluster": 1.87, "HSE06-D3(BJ)": 1.75, "rev-vdW-DF2": 1.66, "RPBE": 2.1, "ωB97M-V": 1.98}], "agreement": {"margin": 0.03, "all methods but CCSD(T) on a cluster and RPBE": {"on_each_member's_sign": {"agree": 3, "disagree": 0}, "on_each_pair's_order": {"agree": 2, "disagree": 0, "too_close_to_tell": 1}}, "all methods": {"on_each_member's_sign": {"agree": 3, "disagree": 0}, "on_each_pair's_order": {"agree": 0, "disagree": 0, "too_close_to_tell": 3}}, "HSE06-D3(BJ) against r²SCAN+rVV10": {"on_each_member's_sign": {"agree": 3, "disagree": 0}, "on_each_pair's_order": {"agree": 2, "disagree": 0, "too_close_to_tell": 1}, "mean_difference": -0.1, "mean_absolute_difference_as_percent_of_the_mean_size": 6.1, "mean_absolute_difference_in_changes_between_members_as_percent_of_their_mean_size": 24.0}, "rev-vdW-DF2 against r²SCAN+rVV10": {"on_each_member's_sign": {"agree": 3, "disagree": 0}, "on_each_pair's_order": {"agree": 2, "disagree": 0, "too_close_to_tell": 1}, "mean_difference": -0.177, "mean_absolute_difference_as_percent_of_the_mean_size": 10.7, "mean_absolute_difference_in_changes_between_members_as_percent_of_their_mean_size": 16.0}, "ωB97M-V against r²SCAN+rVV10": {"on_each_member's_sign": {"agree": 3, "disagree": 0}, "on_each_pair's_order": {"agree": 2, "disagree": 0, "too_close_to_tell": 1}, "mean_difference": 0.267, "mean_absolute_difference_as_percent_of_the_mean_size": 16.2, "mean_absolute_difference_in_changes_between_members_as_percent_of_their_mean_size": 60.0}, "CCSD(T) on a cluster against r²SCAN+rVV10": {"on_each_member's_sign": {"agree": 3, "disagree": 0}, "on_each_pair's_order": {"agree": 0, "disagree": 0, "too_close_to_tell": 3}, "mean_difference": 0.223, "mean_absolute_difference_as_percent_of_the_mean_size": 13.5, "mean_absolute_difference_in_changes_between_members_as_percent_of_their_mean_size": 100.0}, "RPBE against r²SCAN+rVV10": {"on_each_member's_sign": {"agree": 3, "disagree": 0}, "on_each_pair's_order": {"agree": 2, "disagree": 0, "too_close_to_tell": 1}, "mean_difference": 0.303, "mean_absolute_difference_as_percent_of_the_mean_size": 18.4, "mean_absolute_difference_in_changes_between_members_as_percent_of_their_mean_size": 8.0}}}, {"quantity": "the adsorption energy, in eV", "methods_and_checks": ["Plane-wave PAW DFT on slabs in the DFT code, with no zero-point terms. A learned potential proposed the structures, r²SCAN+rVV10 converged them, and any other method is a single point on those. This sort of step hasn't been checked against measurements. Where 17 of our saddles' energies from the gas were set against experiments, mostly for small molecules on silicon and metals, r²SCAN+rVV10 was off by 0.38 eV on average (70% of their mean size), and too low in 16. On the same structures the error was 0.30 eV (55%) in rev-vdW-DF2, 0.28 eV (51%) in RPBE. RPBE has no dispersion term, so can put a state that dispersion binds, as it does a large adsorbed molecule, far too high. The methods' agreement is therefore also counted without it. A value “on a cluster” is a hybrid's on the slab, corrected to the named method on a cluster that is cut from it, and so isn't independent of that hybrid's."], "members": [{"member": "at a surface Ge atom next to Ge", "r²SCAN+rVV10": -0.22, "CCSD(T) on a cluster": -0.31, "HSE06-D3(BJ)": -0.36, "rev-vdW-DF2": -0.21, "RPBE": 0.21, "ωB97M-V": -0.31}, {"member": "at a surface Ge atom next to Si", "r²SCAN+rVV10": -0.22, "CCSD(T) on a cluster": -0.3, "HSE06-D3(BJ)": -0.36, "rev-vdW-DF2": -0.22, "RPBE": 0.2, "ωB97M-V": -0.31}, {"member": "at a surface Si atom", "r²SCAN+rVV10": -0.22, "CCSD(T) on a cluster": -0.32, "HSE06-D3(BJ)": -0.37, "rev-vdW-DF2": -0.22, "RPBE": 0.22, "ωB97M-V": -0.32}], "agreement": {"margin": 0.03, "all methods but CCSD(T) on a cluster and RPBE": {"on_each_member's_sign": {"agree": 3, "disagree": 0}, "on_each_pair's_order": {"agree": 0, "disagree": 0, "too_close_to_tell": 3}}, "all methods": {"on_each_member's_sign": {"agree": 0, "disagree": 3}, "on_each_pair's_order": {"agree": 0, "disagree": 0, "too_close_to_tell": 3}}, "HSE06-D3(BJ) against r²SCAN+rVV10": {"on_each_member's_sign": {"agree": 3, "disagree": 0}, "on_each_pair's_order": {"agree": 0, "disagree": 0, "too_close_to_tell": 3}, "mean_difference": -0.143, "mean_absolute_difference_as_percent_of_the_mean_size": 65.2, "mean_absolute_difference_in_changes_between_members_as_percent_of_their_mean_size": null}, "rev-vdW-DF2 against r²SCAN+rVV10": {"on_each_member's_sign": {"agree": 3, "disagree": 0}, "on_each_pair's_order": {"agree": 0, "disagree": 0, "too_close_to_tell": 3}, "mean_difference": 0.00333, "mean_absolute_difference_as_percent_of_the_mean_size": 1.5, "mean_absolute_difference_in_changes_between_members_as_percent_of_their_mean_size": null}, "ωB97M-V against r²SCAN+rVV10": {"on_each_member's_sign": {"agree": 3, "disagree": 0}, "on_each_pair's_order": {"agree": 0, "disagree": 0, "too_close_to_tell": 3}, "mean_difference": -0.0933, "mean_absolute_difference_as_percent_of_the_mean_size": 42.4, "mean_absolute_difference_in_changes_between_members_as_percent_of_their_mean_size": null}, "CCSD(T) on a cluster against r²SCAN+rVV10": {"on_each_member's_sign": {"agree": 3, "disagree": 0}, "on_each_pair's_order": {"agree": 0, "disagree": 0, "too_close_to_tell": 3}, "mean_difference": -0.09, "mean_absolute_difference_as_percent_of_the_mean_size": 40.9, "mean_absolute_difference_in_changes_between_members_as_percent_of_their_mean_size": null}, "RPBE against r²SCAN+rVV10": {"on_each_member's_sign": {"agree": 0, "disagree": 3}, "on_each_pair's_order": {"agree": 0, "disagree": 0, "too_close_to_tell": 3}, "mean_difference": 0.43, "mean_absolute_difference_as_percent_of_the_mean_size": 195.5, "mean_absolute_difference_in_changes_between_members_as_percent_of_their_mean_size": null}}}, {"quantity": "the reaction energy, in eV", "methods_and_checks": ["Plane-wave PAW DFT on slabs in the DFT code, with no zero-point terms. A learned potential proposed the structures, r²SCAN+rVV10 converged them, and any other method is a single point on those. This sort of step hasn't been checked against measurements. Where 17 of our saddles' energies from the gas were set against experiments, mostly for small molecules on silicon and metals, r²SCAN+rVV10 was off by 0.38 eV on average (70% of their mean size), and too low in 16. On the same structures the error was 0.30 eV (55%) in rev-vdW-DF2, 0.28 eV (51%) in RPBE. RPBE has no dispersion term, so can put a state that dispersion binds, as it does a large adsorbed molecule, far too high. The methods' agreement is therefore also counted without it. A value “on a cluster” is a hybrid's on the slab, corrected to the named method on a cluster that is cut from it, and so isn't independent of that hybrid's."], "members": [{"member": "at a surface Ge atom next to Ge", "r²SCAN+rVV10": -0.65, "CCSD(T) on a cluster": -0.68, "HSE06-D3(BJ)": -0.77, "rev-vdW-DF2": -0.69, "RPBE": -0.41, "ωB97M-V": -0.61}, {"member": "at a surface Ge atom next to Si", "r²SCAN+rVV10": -0.65, "CCSD(T) on a cluster": -0.68, "HSE06-D3(BJ)": -0.78, "rev-vdW-DF2": -0.69, "RPBE": -0.41, "ωB97M-V": -0.61}, {"member": "at a surface Si atom", "r²SCAN+rVV10": -0.48, "CCSD(T) on a cluster": -0.49, "HSE06-D3(BJ)": -0.62, "rev-vdW-DF2": -0.51, "RPBE": -0.23, "ωB97M-V": -0.43}], "agreement": {"margin": 0.03, "all methods but CCSD(T) on a cluster and RPBE": {"on_each_member's_sign": {"agree": 3, "disagree": 0}, "on_each_pair's_order": {"agree": 2, "disagree": 0, "too_close_to_tell": 1}}, "all methods": {"on_each_member's_sign": {"agree": 3, "disagree": 0}, "on_each_pair's_order": {"agree": 2, "disagree": 0, "too_close_to_tell": 1}}, "HSE06-D3(BJ) against r²SCAN+rVV10": {"on_each_member's_sign": {"agree": 3, "disagree": 0}, "on_each_pair's_order": {"agree": 2, "disagree": 0, "too_close_to_tell": 1}, "mean_difference": -0.13, "mean_absolute_difference_as_percent_of_the_mean_size": 21.9, "mean_absolute_difference_in_changes_between_members_as_percent_of_their_mean_size": 11.8}, "rev-vdW-DF2 against r²SCAN+rVV10": {"on_each_member's_sign": {"agree": 3, "disagree": 0}, "on_each_pair's_order": {"agree": 2, "disagree": 0, "too_close_to_tell": 1}, "mean_difference": -0.0367, "mean_absolute_difference_as_percent_of_the_mean_size": 6.2, "mean_absolute_difference_in_changes_between_members_as_percent_of_their_mean_size": 5.9}, "ωB97M-V against r²SCAN+rVV10": {"on_each_member's_sign": {"agree": 3, "disagree": 0}, "on_each_pair's_order": {"agree": 2, "disagree": 0, "too_close_to_tell": 1}, "mean_difference": 0.0433, "mean_absolute_difference_as_percent_of_the_mean_size": 7.3, "mean_absolute_difference_in_changes_between_members_as_percent_of_their_mean_size": 5.9}, "CCSD(T) on a cluster against r²SCAN+rVV10": {"on_each_member's_sign": {"agree": 3, "disagree": 0}, "on_each_pair's_order": {"agree": 2, "disagree": 0, "too_close_to_tell": 1}, "mean_difference": -0.0233, "mean_absolute_difference_as_percent_of_the_mean_size": 3.9, "mean_absolute_difference_in_changes_between_members_as_percent_of_their_mean_size": 11.8}, "RPBE against r²SCAN+rVV10": {"on_each_member's_sign": {"agree": 3, "disagree": 0}, "on_each_pair's_order": {"agree": 2, "disagree": 0, "too_close_to_tell": 1}, "mean_difference": 0.243, "mean_absolute_difference_as_percent_of_the_mean_size": 41.0, "mean_absolute_difference_in_changes_between_members_as_percent_of_their_mean_size": 5.9}}}]}